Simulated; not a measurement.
{"formula": "CsMgBr3", "space_group": "P6_3/mmc", "property": "effective masses", "method": {"name": "r²SCAN+rVV10 without spin–orbit coupling or phonons, as the bare bands' conductivity masses, averaged over each edge's carriers at 300 K", "program": "The DFT code and BoltzTraP2 26.3.1", "known_error": "In our tests against HSE06 with spin–orbit coupling, r²SCAN's mean masses were 8% off for the electrons of 12 semiconductors and 13% off for the holes of nine, which were mostly too light."}, "notes": ["A carrier's mass is the harmonic mean over directions.", "The distance to the next band is the least at one k-point, among the states within 0.1 eV of the edge.", "The remaining notes are on the crystal's structure and ground state.", "The gap of a halide in r²SCAN+rVV10 is typically 25 to 35% too narrow, by our tests."], "caution": "The crystal's structure or ground state is in some doubt; see the notes after the results.", "structure": {"cell": {"a": 7.551, "c": 6.447}, "sites": [["Cs", "2c", "1/3", "2/3", 0.25], ["Mg", "2a", 0, 0, 0], ["Br", "6h", 0.8379, 0.6758, 0.25]], "relaxed_in": "r²SCAN+rVV10", "starting_structure": "a calculated one from the Materials Project"}, "values": {"electron_mass_mₑ": 0.32, "electron_masses_by_direction_mₑ": {"in the ab plane": 0.32, "along c": 0.31}, "electron_density_of_states_mass_mₑ": 0.31, "effective_density_of_conduction_states_at_300_K_per_cm3": 4.4e+18, "conduction_bottom_at": "Γ", "distance_to_the_next_conduction_band_eV": 0.83, "hole_mass_mₑ": 1.5, "hole_masses_by_direction_mₑ": {"in the ab plane": 1.4, "along c": 2.1}, "hole_density_of_states_mass_mₑ": 1.4, "effective_density_of_valence_states_at_300_K_per_cm3": 4.3e+19, "valence_top_at": "Γ", "distance_to_the_next_valence_band_eV": 0.14}, "ground_state": {"method": "r²SCAN+rVV10", "program": "dft", "energy_above_hull_meV_per_atom": 0, "magnetic_order": "none"}, "notes_on_the_results": {"notes": ["The remaining notes are on the crystal's structure and ground state.", "Learned potentials relaxed some other structures of this formula and put them higher, and DFT didn't calculate them, so one may still be lower."]}, "run_times": {"this_property": ["r²SCAN+rVV10 single point with band energies, 2 runs (10 atoms, 36 k-points, bands at 28 k-points): 10 s each on 4 vCPUs (AMD EPYC).", "r²SCAN+rVV10 single point with band energies, 3 runs (10 atoms, 36 k-points): from 7 s (bands at 72 k-points) to 12 s (bands at 320 k-points) on 16 vCPUs (AMD EPYC), summing to 29 s.", "BoltzTraP2, band interpolation and Boltzmann transport (10 atoms, 7 bands, 108 irreducible k-points): 5 s on 4 vCPUs (AMD EPYC).", "Together these used 9.4 vCPU-minutes."]}}